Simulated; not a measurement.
{"formula": "ZnAlSbTe", "space_group": "R3m", "property": "point defect", "of": {"defect": "Te vacancy"}, "method": {"name": "HSE06 supercell at one k-point, with the atoms held where r²SCAN+rVV10 left them after a search in PBEsol, and corrected for its size", "program": "VASP 6.6.1, with our DFT code for the band gap and the permittivities, and pydefect 0.10.1 for the correction", "known_error": "Seven anion vacancies' levels were 0.5 eV from measured ones on average."}, "notes": ["Charges from +2 to −4 were calculated, in a supercell of 48 atoms whose images lie 11.5 Å apart. There, at one mean-value k-point, away from Γ, VASP relaxed 22 defect structures with PBEsol, and then, with r²SCAN+rVV10, the best at each charge that the defect held. A relaxation stops, often at its first step in the second functional, once it is predicted to gain under 4 meV more in the first or 8 meV in the second, and that gain is counted. One that runs out of steps may have up to 50 meV left. The size correction (after Kumagai and Oba) uses a static permittivity of 11.0 to 11.2 by axis.", "Only the nearest neighbours are listed, so longer bonds may be left out.", "The remaining notes are on the crystal's structure and ground state.", "The gap in r²SCAN+rVV10 is typically 20 to 30% too narrow, by our tests.", "With spin–orbit coupling a gap in r²SCAN+rVV10 is usually too narrow, so it needn't be nearer the real one than the gap without."], "caution": "Some of these results are doubtful; see the notes after them.", "values": {"host_band_gap_eV": 2.05, "stable_charges": [2, 0, -2], "further_charges_may_be_stable": true, "transition_levels": [{"charges": "+2/0", "above_valence_band_eV": 0.63, "below_conduction_band_eV": 1.42}, {"charges": "0/-2", "above_valence_band_eV": 1.42, "below_conduction_band_eV": 0.63}]}, "structure": {"cell": {"a": 4.33, "c": 21.197}, "sites": [["Zn", "3a", 0, 0, 0], ["Al", "3a", 0, 0, 0.4969], ["Sb", "3a", 0, 0, 0.1229], ["Te", "3a", 0, 0, 0.6225]], "relaxed_in": "r²SCAN+rVV10", "starting_structure": "a calculated one from the Alexandria database"}, "ground_state": {"method": "r²SCAN+rVV10", "program": "our DFT code", "energy_above_hull_meV_per_atom": 9, "magnetic_order": "none"}, "notes_on_the_results": {"notes": ["VASP then ran HSE06 on seven of the defect's structures and on the perfect cell, with the atoms held. Those are the states that were stable in r²SCAN or might become so, and the hybrid hasn't tested any other charge. The valence-band top is the perfect cell's highest level, moved by r²SCAN's step from its k-point to the true top, and the gap of 2.1 eV is HSE06's by our DFT code. These values leave out spin–orbit coupling, which narrows the ground state's gap by 0.22 eV.", "The study in r²SCAN has these doubts. A charge more negative than −2 would be unusual for this defect, and isn't counted. Its last electrons may be trapped on the host's atoms beside it. With the Fermi level at the conduction-band bottom, Sb on Te's site and a distant vacancy of Sb together cost 1.2 eV less, so there this vacancy may turn into such a pair. Whether a charge more negative than −2 is stable isn't known, since that turns on an energy that this method can't give. The hybrid ran only on its structures, so a level beside a charge of −4 isn't settled here either.", "As the Fermi level rises through the gap, the defect's charge goes from +2 to 0, then −2. (+2/0) lies 0.63 eV above the valence-band top and 1.42 eV below the conduction-band bottom. It takes more than one electron at once (negative U), and there the charge +1 lies 0.21 eV higher. (0/−2) lies 1.42 eV above the valence-band top and 0.63 eV below the conduction-band bottom. It takes more than one electron at once (negative U), and there the charge −1 lies 0.26 eV higher.", "Counting from the valence-band top, the study from r²SCAN+rVV10's energies, in the same gap, has (+2/0) at 0.46 eV; (0/−2) at 1.23 eV; (−2/−4) at 2.03 eV. Not all of that study's levels are settled.", "At a charge of +2, its nearest Al (at first 2.66 Å away) moves about 0.5 Å outwards, and its 3 nearest Zn (at first 2.67 Å away) move about 0.55 Å outwards. At a charge of 0, one Zn atom nearby moves 1.0 Å towards the site, and then has 1 Al at 2.73 Å, 2 Te at 2.86 Å and 1 Sb at 2.95 Å. At a charge of −2, one Zn atom nearby moves 1.6 Å towards the site, and then has 2 Zn at 2.45 to 2.92 Å and 1 Sb at 2.90 Å, while one other Zn atom moves 0.9 Å towards the site."]}, "run_times": {"this_property": ["Our DFT code, r²SCAN single point, 2 runs (4 atoms): 4 s (108 k-points) and 7 s (392 k-points) on 4 vCPUs (Intel Xeon 6975P-C).", "Our DFT code, r²SCAN single point with band energies, 3 runs (4 atoms): from 6 s (196 k-points, bands at 4 k-points) to 7 s (108 k-points, bands at 9 k-points) on 4 vCPUs, summing to 20 s.", "Our DFT code, HSE06 single point (4 atoms, 108 k-points): 27 s on 16 vCPUs (AMD EPYC).", "Our DFT code, r²SCAN DFPT Γ-point phonons, permittivity and Born charges with their ground state (4 atoms, 196 k-points, further k-points of its own for the field's response): 30 s on 16 vCPUs (AMD EPYC).", "pydefect, finite-size charge corrections, 31 runs: 1 to 3 s each on 4 vCPUs, summing to 66 s.", "Its runs, timed or not, include those on the perfect crystal, and the semilocal search for the defect's structures."]}}